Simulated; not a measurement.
{"formula": "BaCO3", "space_group": "Pnma", "property": "Seebeck coefficient against doping and temperature", "of": {"carriers": "electrons"}, "method": {"name": "Boltzmann equation at a constant relaxation time, on r²SCAN's bands with spin–orbit coupling", "program": "The DFT code and BoltzTraP2 26.3.1", "known_error": "In our only tests with gaps over 1 eV in r²SCAN, on three oxides and TiCoSb, whose gaps reach 2.2 eV, it fell short of all 14 measured coefficients, typically by a third. Our checks add no k-points between the lines that a note describes, so a value can occasionally be off by several times what they show, above all where many bands cross near an edge, as in a supercell."}, "notes": ["Each mass is that of one parabolic band with as many electrons and the same conductivity or Seebeck coefficient.", "The values without an axis are for grains of all orientations side by side.", "While one sign of carrier conducts, the coefficient depends on how the relaxation time changes with energy, and not on its length. The second set of values has scattering in proportion to the density of states, which in doped crystals missed measurements by more, nearly always falling short, and sometimes had the wrong sign.", "The highest power factor is sought among the dopings of 10¹⁷ to 10²¹ per cm³ that give the coefficient the carriers' own sign, and leave the Fermi level within 0.5 eV of the gap.", "Doping only moves the Fermi level in the static crystal's bands, which is crude at 10²¹ per cm³. Phonon drag and polarons are left out, and whether the crystal can be so doped or so heated isn't calculated.", "The remaining notes are on the crystal's structure and ground state.", "The gap in r²SCAN is typically 20 to 30% too narrow, by our tests."], "values": {"net_doping_per_cm3": [1e+18, 1e+19, 1e+20, 1e+21], "seebeck_coefficient_microvolt_per_K": {"300 K": [-483, -288, -116, -30], "600 K": [-575, -377, -190, -60], "900 K": [-629, -432, -239, -87]}, "seebeck_coefficient_with_scattering_by_density_of_states_microvolt_per_K": {"300 K": [-438, -244, -81, -12], "600 K": [-525, -328, -144, -26], "900 K": [-575, -378, -188, -41]}, "seebeck_coefficient_by_axis_microvolt_per_K": {"a": {"300 K": [-486, -290, -117, -29], "600 K": [-577, -380, -192, -60], "900 K": [-632, -435, -242, -90]}, "b": {"300 K": [-482, -287, -116, -29], "600 K": [-574, -377, -190, -58], "900 K": [-629, -431, -239, -86]}, "c": {"300 K": [-483, -287, -116, -32], "600 K": [-573, -376, -188, -61], "900 K": [-628, -430, -238, null]}}, "conductivity_over_relaxation_time_1e18_per_ohm_m_s": {"300 K": [0.03, 0.3, 2.9, 24], "600 K": [0.029, 0.29, 2.8, 24], "900 K": [0.027, 0.27, 2.7, 23]}, "conductivity_over_relaxation_time_by_axis_1e18_per_ohm_m_s": {"a": {"300 K": [0.025, 0.25, 2.5, 22], "600 K": [0.024, 0.24, 2.4, 21], "900 K": [0.024, 0.24, 2.3, 21]}, "b": {"300 K": [0.028, 0.28, 2.7, 22], "600 K": [0.027, 0.27, 2.6, 22], "900 K": [0.025, 0.25, 2.5, 21]}, "c": {"300 K": [0.037, 0.36, 3.5, 28], "600 K": [0.035, 0.34, 3.4, 28], "900 K": [0.033, 0.33, 3.2, 27]}}, "fermi_level_above_the_conduction_band_bottom_eV": {"300 K": [-0.08, -0.02, 0.08, 0.35], "600 K": [-0.22, -0.1, 0.05, 0.34], "900 K": [-0.38, -0.19, 0.0, 0.33]}, "conductivity_mass_in_electron_masses": {"300 K": [0.94, 0.94, 0.97, 1.2], "600 K": [0.99, 0.99, 1.0, 1.2], "900 K": [1.0, 1.0, 1.1, 1.2]}, "seebeck_mass_in_electron_masses": {"300 K": [0.93, 0.93, 0.93, 1.0], "600 K": [0.94, 0.94, 0.95, 1.0], "900 K": [0.96, 0.96, 0.96, 1.0]}, "highest_power_factor_over_relaxation_time_1e10_W_per_m_K2_s": {"300 K": null, "600 K": 11, "900 K": 19}, "doping_at_that_power_factor_per_cm3": {"300 K": null, "600 K": 2e+20, "900 K": 4e+20}, "seebeck_coefficient_at_that_power_factor_microvolt_per_K": {"300 K": null, "600 K": -134, "900 K": -138}, "gap_of_these_bands_eV": 5.0}, "structure": {"cell": {"a": 6.396, "b": 5.332, "c": 8.948}, "sites": [["Ba", "4c", 0.2458, 0.25, 0.0838], ["C", "4c", 0.0823, 0.25, 0.7441], ["O", "4c", 0.0892, 0.25, 0.6001], ["O", "8d", 0.0825, 0.0406, 0.8163]], "relaxed_in": "r²SCAN", "starting_structure": "a measured one from the Crystallography Open Database"}, "ground_state": {"method": "r²SCAN", "program": "dft", "energy_above_hull_meV_per_atom": 0, "magnetic_order": "none"}, "notes_on_the_results": {"notes": ["The bands have a gap of 5.00 eV, against a gap of 5.00 eV without spin–orbit coupling.", "Within 0.3 eV of their bottom, the conduction bands have minima at Γ (one valley).", "The sums count the calculated bands' states within 1.2 eV of the band edges, with BoltzTraP2's limit on the Fermi function's argument (fd._FD_XMAX) set to 60. For the second set, our script finds the mean squared velocity at each energy in bins of 0.005 meV, on up to eight randomly shifted k-meshes.", "BoltzTraP2 interpolated the bands from 244 k-points that symmetry leaves distinct, and misses further points near the edges by about 1 meV. The crystal's lattice planes lie up to 8.9 Å apart, so each k-point near a band edge was put on a line of 12 across the zone, at right angles to those planes. As a check, the sums were repeated with lines of half as many, and with a Fourier series that is smoother from one line to the next, each time with other random shifts. That changes the given tables of Seebeck coefficients and conductivities by 5% or less, with a coefficient's size taken as at least 86 μV/K and at most 500. Any that it changes by over 5%, or doesn't give, is null, as is an axis's coefficient wherever its conductivity is. So is any mass or power factor that rests on one, or itself changes by over 10%, or whose best doping isn't settled."]}, "run_times": {"this_property": ["r²SCAN+SOC single point with band energies, 4 runs (20 atoms, 36 k-points): from 12 s (bands at 4 k-points) to 2.1 min (bands at 168 k-points) on 16 vCPUs, summing to 3.2 min.", "BoltzTraP2, band interpolation and Boltzmann transport, 3 runs (20 atoms, 12 bands): from 14 s (244 irreducible k-points) to 20 s (136 irreducible k-points) on 4 vCPUs (AMD EPYC), summing to 53 s.", "BoltzTraP2, band interpolation and search for valleys (20 atoms, 12 bands, 82 irreducible k-points): 3 s on 4 vCPUs (AMD EPYC).", "Together these used 56 vCPU-minutes."]}}